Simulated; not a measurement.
{"formula": "Zr4InAl", "space_group": "C2/m", "property": "optical response and colour of a metal", "method": {"name": "r²SCAN", "program": "dft", "known_error": "In our tests on 21 metals, its reflectance near 633 nm missed the measured one by 4 percentage points in the median, but by 19 to 28 in copper, TiN and AuAl₂, and in an earlier test by 38 in VN."}, "notes": ["The spectrum is that of independent particles, without local fields or spin–orbit coupling. The free electrons' damping isn't calculated, but taken as 0.1 eV. The transitions between bands are smeared by 0.1 eV, and their lifetimes, which would smooth peaks and dips, are left out.", "A reflectance is a flat surface's at normal incidence, and the colour is that of its mirror reflection in daylight. They and ε are means over polarisations. The film is free-standing and has that mean ε, and the sunlight is AM1.5G. The sphere is far smaller than the wavelength, and a value for a range is a mean over photon energy. The dip is the lowest clear local minimum from 390 to 750 nm, and its place is only rough.", "The lowest plasmon is taken as the first energy at which ε₁ rises through zero with an ε₂ under 2, or under 5 if that zero is sharp. The strongest peak of energy loss can lie far higher. Over 8 eV ε₁ often grazes zero, so the plasmon can be many eV wide, and another zero could have counted. Its energy hasn't been tested against measurement."], "structure": {"cell": {"a": 10.572, "b": 3.278, "c": 8.106, "beta": 112.49}, "sites": [["Zr", "4i", 0.3368, 0, 0.1758], ["Zr", "4i", 0.3396, 0, 0.6628], ["In", "2a", 0, 0, 0], ["Al", "2c", 0, 0, 0.5]], "relaxed_in": "r²SCAN", "starting_structure": "a calculated one from the Alexandria database"}, "values": {"unscreened_plasma_energy_of_free_electrons_eV": 3.53, "least_unscreened_plasma_energy_over_polarisations_eV": 2.54, "polarisation_of_plasmon_and_onset": "in the direction in which the crystal conducts best", "lowest_plasmon_eV": 15.41, "interband_onset_eV": null, "reflectance_percent": {"450 nm": 54, "550 nm": 52, "633 nm": 53, "650 nm": 53}, "permittivity_at_633_nm": {"ε1": 1.9, "ε2": 20}, "dip_in_reflectance": {"wavelength_nm": 510, "reflectance_percent": 50}, "interband_ε2": {"0.5 eV": 57, "0.75 eV": 42, "1 eV": 40, "1.25 eV": 31, "1.5 eV": 27, "2 eV": 20, "3 eV": 18, "5 eV": 7.8}, "colour_CIELAB": {"L*": 77, "a*": 2, "b*": -2, "C*": 3}, "sunlight_absorbed_by_an_opaque_piece_percent": 42, "daylight_through_a_10_nm_film_percent": 23, "width_of_hyperbolic_range_eV": 0.0, "absorption_of_a_small_sphere_in_water_um2_per_um3": {"400 to 700 nm": 13, "700 to 1350 nm": 5.0}, "mean_interband_ε2_from_800_to_2500_nm": 39}, "ground_state": {"method": "r²SCAN", "program": "dft", "energy_above_hull_meV_per_atom": 76, "magnetic_order": "none"}, "notes_on_the_results": {"notes": ["The free electrons' plasma energy is 3.53 eV (4.5 along b, 3.3 along c and 2.5 perpendicular to the bc plane). The plasmon is given for light polarised in the direction in which the crystal conducts best. That polarisation's ε₁ first rises through zero at 0.85 eV, but with an ε₂ of 39 that is too damped to count as a plasmon. The lowest zero that is sharp, or has little loss, is the plasmon at 15.41 eV.", "For light polarised in the direction in which the crystal conducts best, the ε₂ of the transitions between bands is already over 1 at 0.3 eV, the lowest energy that is looked at, so no onset is given. A clear window, in which it stays under 1 just above the plasmon, is looked for only where the plasmon lies under 5 eV.", "At 633 nm, by axis, ε is −3.2 + 20i along b, 1.9 + 16i along c and 6.9 + 23i perpendicular to the bc plane. Depending on the polarisation, the reflectance runs from 49 to 57%, a contrast of 8 points.", "The absorption of a small sphere of it in water has no strong, clear peak between 0.5 and 5 eV, but rises to 66 μm² per μm³ by 5 eV. The sphere's plasmon needs ε₁ near −3.5 and a small ε₂.", "From 0.37 eV to 1.38 eV, ε₁ is negative for one polarisation and positive for another, and that is the widest of several such stretches. But to count as hyperbolic it has to be larger in size than ε₂ in both, and no such range is 0.05 eV wide. Within that stretch it comes nearest at 0.61 eV, where ε is −29 + 71i along c and 20 + 52i perpendicular to the bc plane."]}, "run_times": {"this_property": ["r²SCAN single point with independent-particle optics (6 atoms, 432 k-points, 92 bands, k·p interpolation between the k-points): 95 s on 4 vCPUs (Intel Xeon)."]}}